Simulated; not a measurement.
{"formula": "Ti4Mn", "space_group": "I4/m", "property": "electric field gradients and quadrupole couplings", "method": {"name": "r²SCAN", "program": "dft", "known_error": "In our tests on 74 crystals, 83 quadrupole couplings of various elements lay typically 10% from the measured ones, and within 25% four times in five, though small ones can be far off."}, "notes": ["The gradients are for atoms at rest. Vzz is the tensor's principal value of largest size. A coupling is the size of eQVzz/h, for the isotope's tabulated quadrupole moment Q (Stone, IAEA, INDC(NDS)-0833, 2021)."], "caution": "Some of these results are doubtful; see the notes after them.", "values": {"sites": {"Ti": {"Vzz_1e21_V_per_m2": 1.22, "asymmetry": 0.49, "isotope": "49Ti", "quadrupole_coupling_size_MHz": 7.3, "highest_NQR_line_MHz": 1.53}, "Mn": {"Vzz_1e21_V_per_m2": -0.91, "asymmetry": 0.0, "Vzz_axis": "along c", "isotope": "55Mn", "quadrupole_coupling_size_MHz": 7.23, "highest_NQR_line_MHz": 2.17}}}, "structure": {"cell": {"a": 7.183, "c": 3.023}, "sites": [["Ti", "8h", 0.2287, 0.4137, 0], ["Mn", "2a", 0, 0, 0]], "relaxed_in": "r²SCAN", "starting_structure": "a guess, made by putting other elements into another crystal's structure, and relaxing or resizing it with learned potentials"}, "ground_state": {"method": "r²SCAN", "program": "dft", "energy_above_hull_meV_per_atom": 13, "magnetic_order": "none"}, "notes_on_the_results": {"notes": ["By Löwdin's projections, Mn's d orbitals hold 6.10 electrons, and dxy + dx²−y² − (dxz + dyz)/2 − dz² is +0.03, with z along the axis of Vzz. These counts move charge from anions to cations, so they compare only between sites with like neighbours, and to about 0.03 electron. A positive imbalance makes Vzz more positive, but uneven p orbitals, which aren't counted, often outweigh it.", "At Ti, a coarser mesh of k-points may change the gradient by up to a quarter, or by 0.04 × 10²¹ V/m² where it is small."]}, "run_times": {"this_property": ["r²SCAN single point with electric field gradients (5 atoms, 5,184 k-points): 13 s on 16 vCPUs (AMD EPYC).", "r²SCAN single point with electric field gradients (5 atoms, 3,000 k-points): 28 s on 4 vCPUs (AMD EPYC).", "r²SCAN single point (5 atoms, 1,296 k-points): 15 s on 4 vCPUs (AMD EPYC).", "Together these used 6.3 vCPU-minutes."]}}